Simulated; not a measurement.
{"material": "amorphous SiO₂/largely crystalline HfO₂ with an oxide layer of 75% La and 25% Ac", "family": "dipole layers between amorphous silica and largely crystalline hafnia", "design": {"dopant": "Ac", "codopant": "La", "share": 75}, "added_cations_1e14_per_cm2": {"Ac": 1.81, "La": 5.44}, "method": "Learned potentials made this structure. NEP89 quenched the two films, and PET-MAD relaxed them, and then, with every mass set to 25 u, melted the middle of the stack at 5000 K, held it at 3200 K for 4.5 ps, cooled it to 1400 K in 9 ps and then to 100 K, and relaxed it. r²SCAN at 500 eV (PAW, Γ point, dipole correction) then relaxed it for up to 12 steps, towards 0.12 eV/Å. Atoms tagged 0 stayed where the potentials put them, and those tagged 2 moved as one body. The undoped stacks' and crystalline oxides' values were calculated beforehand in the DFT code, with the same PAW files. A threshold shift is the vacuum step of a blank, which is the same stack with a layer of HfO₂, less this stack's.", "check_against_measurements": "This method missed its check: for six elements, differences between mean shifts were 0.32 V off, where 0.25 was allowed and predicting no change gives 0.44. That supports a large change's direction, and not its size. The other quantities are unchecked. No measured shift was compared for Ac.", "limits": "There is no silicon channel, gate metal or fixed charge, and the layer was put at the interface by hand. The potentials have no explicit long-range electrostatics. PET-MAD's energies favour large dipoles more than r²SCAN's do, so it probably exaggerates differences between layers. The slab's free faces can set its gap. The melt's height is fixed by an assumed volume for each oxide, which the added thickness mostly repeats.", "note": "This is one small glass. Its step scatters from glass to glass by 0.6 to 1.2 V, depending on the layer, so only the mean of many is a prediction. A state's shares are as the DFT code divides it among the atoms, and another division would give other shares.", "zero_of_the_shifts": "The blank only adds HfO₂ to HfO₂, which should shift nothing, yet its vacuum step lies 0.26 ± 0.05 V from that of the stack with no layer, for an unknown cause. So the zero of these shifts is unsure by about that much, and those from the blank were mostly more negative than the measured ones.", "threshold_shift_of_all_cells_V": {"mean": -0.598, "standard_error": 0.068, "cells": 128, "mean_from_the_stack_with_no_layer": -0.333}, "r2SCAN": {"vacuum_step_hafnia_less_silica_eV": 0.342, "slab_gap_eV": 3.508, "highest_filled_state_shares": {"O": 0.95, "Si": 0.0, "Hf": 0.04, "La": 0.01, "Ac": 0.01}, "lowest_empty_state_shares": {"O": 0.17, "Si": 0.03, "Hf": 0.0, "La": 0.79, "Ac": 0.0}, "threshold_shift_V": -2.203, "largest_force_left_eV_per_angstrom": 0.242, "dopants": {"Ac": {"effective_coordination_number": 5.87, "oxygen_bond_angstrom": 2.534, "share_of_its_oxygens_on_Si": 0.25, "share_of_its_oxygens_on_Hf": 0.83}, "La": {"effective_coordination_number": 5.3, "oxygen_bond_angstrom": 2.423, "share_of_its_oxygens_on_Si": 0.65, "share_of_its_oxygens_on_Hf": 0.38}}, "Si_O_Si_bridges": 40, "oxygens_on_one_Si": 16, "O_O_bonds": 0}, "structure_from_the_learned_potentials": {"cell_angstrom": [10.5, 10.5, 30.0], "elements": "O O O O Si O Si O O O O O Si O O Si Si Si O Si Si O O O Si O Si O O Si O O O Si O O O O O Si Si O O Si O O O O O Si Si O O O O O O Si Si O Si O O O Si Si O O Si O O Si O Hf Hf O O O O O O O O O O O O Hf O O Hf Hf O O O Hf Hf O O Hf O Hf Hf O Hf Hf Hf Hf O O Hf O Hf O O O O O O O O O O Hf O O O O Hf Hf Hf Hf O O O O Hf O Hf O O Hf O O O O O O O La O O Ac O O Ac La La La O La O O La", "tags": "01001111001000010100011011110001001000001110110010001011111100011010110121211222221112211222122211121112112111222212111121112122211212222221211111111111111111111111", "positions_angstrom": [[7.958, 3.794, 7.848], [6.07, 8.548, 10.295], [5.118, 6.359, 5.548], [9.864, 5.05, 6.297], [2.889, 9.687, 9.783], [0.719, 2.814, 9.963], [2.825, 4.658, 11.338], [5.766, 1.891, 11.798], [9.252, 0.925, 8.0], [0.346, 1.408, 5.867], [4.106, 3.964, 12.066], [6.62, 9.999, 7.862], [1.799, 3.466, 8.811], [5.679, 4.941, 7.637], [5.818, 0.955, 5.689], [3.274, 7.616, 12.18], [1.825, 1.175, 6.544], [6.253, 8.633, 11.936], [1.164, 7.209, 6.755], [4.845, 2.131, 6.24], [5.746, 4.946, 6.004], [6.385, 3.727, 9.885], [5.513, 3.16, 14.21], [1.703, 10.051, 6.55], [0.902, 1.35, 10.743], [6.71, 10.091, 12.381], [9.049, 7.316, 12.497], [6.659, 4.461, 12.341], [5.318, 7.782, 7.878], [0.31, 5.913, 7.329], [3.46, 8.271, 6.203], [1.404, 4.665, 12.039], [8.858, 8.914, 9.029], [5.643, 9.071, 8.811], [2.9, 8.819, 11.147], [2.117, 8.838, 8.628], [7.311, 4.863, 5.54], [4.976, 3.59, 5.488], [1.847, 2.175, 7.832], [2.095, 8.552, 7.03], [8.957, 7.347, 9.484], [0.554, 1.121, 14.926], [7.606, 0.576, 10.147], [9.296, 1.217, 6.37], [9.201, 5.862, 13.227], [2.969, 4.034, 9.791], [4.357, 10.012, 9.129], [9.771, 6.56, 8.354], [7.595, 6.538, 9.56], [6.4, 3.652, 8.321], [5.002, 7.804, 6.278], [8.697, 2.614, 5.794], [9.648, 7.22, 10.967], [8.28, 0.032, 5.821], [10.17, 0.37, 10.371], [0.962, 1.729, 12.331], [4.891, 7.932, 12.522], [8.934, 0.042, 9.342], [7.151, 1.032, 11.67], [2.343, 7.387, 13.444], [6.719, 10.214, 6.225], [3.318, 1.574, 5.966], [5.481, 2.404, 7.75], [10.185, 3.398, 13.986], [0.956, 2.319, 13.929], [8.514, 4.124, 6.352], [2.237, 0.611, 10.197], [6.064, 8.851, 5.6], [5.502, 3.273, 12.615], [7.368, 7.506, 12.35], [1.253, 4.799, 8.062], [3.924, 9.671, 16.855], [6.334, 2.443, 22.688], [3.708, 9.498, 20.393], [7.799, 2.44, 24.081], [2.36, 9.083, 16.857], [10.443, 4.096, 20.879], [1.081, 5.943, 22.692], [1.082, 9.447, 22.688], [1.084, 2.446, 22.698], [9.057, 9.456, 22.491], [3.846, 7.697, 24.447], [7.451, 9.286, 18.9], [7.238, 6.863, 16.631], [0.005, 7.669, 16.652], [6.652, 4.188, 24.51], [3.809, 9.457, 22.492], [8.688, 8.439, 17.398], [3.826, 0.618, 16.207], [3.844, 4.195, 24.458], [5.222, 7.691, 22.982], [7.804, 5.94, 24.08], [9.908, 7.824, 20.937], [1.407, 7.696, 24.5], [9.06, 2.444, 22.499], [5.216, 0.693, 22.98], [9.159, 2.524, 20.334], [3.529, 6.785, 18.369], [8.184, 4.276, 19.732], [10.466, 0.696, 22.983], [5.113, 0.598, 20.804], [6.237, 0.596, 18.873], [1.573, 7.42, 18.038], [6.657, 7.691, 24.506], [4.288, 5.774, 20.102], [5.137, 6.797, 17.116], [7.804, 9.444, 24.077], [9.573, 5.927, 20.375], [7.787, 1.036, 20.124], [10.047, 9.328, 18.696], [2.554, 5.943, 24.077], [6.331, 9.442, 22.692], [2.552, 2.444, 24.086], [9.091, 4.195, 24.454], [9.107, 9.944, 16.148], [1.4, 0.693, 24.51], [2.089, 8.758, 19.54], [2.859, 4.249, 19.65], [10.113, 2.312, 18.575], [5.828, 5.655, 18.702], [9.091, 0.692, 24.456], [1.746, 5.547, 16.813], [5.119, 4.128, 20.91], [8.972, 9.639, 20.343], [6.648, 0.693, 24.506], [4.497, 9.822, 18.443], [3.842, 0.696, 24.454], [1.403, 4.197, 24.512], [10.469, 7.696, 22.978], [7.814, 5.123, 17.923], [1.041, 4.226, 18.166], [10.468, 4.192, 22.986], [9.691, 4.478, 17.269], [9.058, 5.946, 22.494], [9.096, 7.697, 24.448], [3.811, 5.941, 22.494], [2.553, 9.448, 24.076], [3.809, 2.448, 22.5], [5.216, 4.189, 22.986], [4.782, 5.489, 15.764], [6.333, 5.939, 22.695], [3.861, 2.552, 20.297], [4.725, 7.704, 20.793], [9.701, 8.48, 13.324], [6.945, 1.211, 17.193], [10.246, 0.684, 20.809], [4.879, 8.56, 16.207], [4.895, 2.216, 18.654], [3.359, 6.248, 11.213], [4.224, 2.846, 16.313], [2.092, 2.717, 17.45], [8.663, 6.754, 18.792], [8.841, 2.042, 16.233], [2.207, 3.214, 14.425], [2.65, 0.906, 20.232], [1.296, 0.557, 18.413], [5.795, 5.776, 10.455], [6.789, 5.329, 14.601], [9.351, 3.869, 11.86], [8.321, 1.888, 12.348], [1.194, 5.378, 14.533], [0.765, 6.045, 19.266], [7.242, 3.988, 16.329], [0.534, 9.282, 14.938]]}, "structure_after_r2SCAN": {"cell_angstrom": [10.5, 10.5, 30.0], "elements": "O O O O Si O Si O O O O O Si O O Si Si Si O Si Si O O O Si O Si O O Si O O O Si O O O O O Si Si O O Si O O O O O Si Si O O O O O O Si Si O Si O O O Si Si O O Si O O Si O Hf Hf O O O O O O O O O O O O Hf O O Hf Hf O O O Hf Hf O O Hf O Hf Hf O Hf Hf Hf Hf O O Hf O Hf O O O O O O O O O O Hf O O O O Hf Hf Hf Hf O O O O Hf O Hf O O Hf O O O O O O O La O O Ac O O Ac La La La O La O O La", "tags": "01001111001000010100011011110001001000001110110010001011111100011010110121211222221112211222122211121112112111222212111121112122211212222221211111111111111111111111", "positions_angstrom": [[7.958, 3.794, 7.848], [6.096, 8.598, 10.294], [5.118, 6.359, 5.548], [9.864, 5.05, 6.297], [2.897, 9.7, 9.771], [0.712, 2.802, 9.936], [2.869, 4.672, 11.3], [5.855, 1.894, 11.676], [9.252, 0.925, 8.0], [0.346, 1.408, 5.867], [4.228, 4.026, 11.931], [6.62, 9.999, 7.862], [1.799, 3.466, 8.811], [5.679, 4.941, 7.637], [5.818, 0.955, 5.689], [3.286, 7.641, 12.158], [1.825, 1.175, 6.544], [6.272, 8.658, 11.94], [1.164, 7.209, 6.755], [4.845, 2.131, 6.24], [5.746, 4.946, 6.004], [6.32, 3.746, 9.861], [5.716, 3.234, 13.989], [1.703, 10.051, 6.55], [0.96, 1.35, 10.728], [6.746, 10.106, 12.396], [9.076, 7.328, 12.379], [6.806, 4.507, 12.106], [5.318, 7.782, 7.878], [0.31, 5.913, 7.329], [3.46, 8.271, 6.203], [1.422, 4.623, 11.922], [8.858, 8.914, 9.029], [5.643, 9.071, 8.811], [2.906, 8.855, 11.135], [2.117, 8.838, 8.628], [7.311, 4.863, 5.54], [4.976, 3.59, 5.488], [1.847, 2.175, 7.832], [2.095, 8.552, 7.03], [8.85, 7.325, 9.388], [0.86, 1.194, 14.907], [7.686, 0.575, 10.159], [9.296, 1.217, 6.37], [9.268, 5.936, 13.205], [2.993, 4.036, 9.744], [4.357, 10.012, 9.129], [9.771, 6.56, 8.354], [7.434, 6.653, 9.243], [6.4, 3.652, 8.321], [5.002, 7.804, 6.278], [8.697, 2.614, 5.794], [9.49, 6.959, 10.841], [8.28, 0.032, 5.821], [10.25, 0.344, 10.346], [1.114, 1.714, 12.304], [4.907, 7.933, 12.474], [8.986, 0.03, 9.352], [7.236, 1.028, 11.681], [2.323, 7.524, 13.4], [6.719, 10.214, 6.225], [3.318, 1.574, 5.966], [5.481, 2.404, 7.75], [10.314, 3.364, 13.898], [1.182, 2.402, 13.886], [8.514, 4.124, 6.352], [2.288, 0.647, 10.138], [6.064, 8.851, 5.6], [5.651, 3.328, 12.406], [7.388, 7.516, 12.308], [1.253, 4.799, 8.062], [4.164, 9.861, 16.346], [6.68, 2.64, 22.152], [4.017, 9.702, 19.906], [8.145, 2.638, 23.545], [2.628, 9.191, 16.378], [10.824, 4.271, 20.258], [1.427, 6.14, 22.155], [1.428, 9.645, 22.152], [1.43, 2.643, 22.162], [9.403, 9.653, 21.954], [4.192, 7.894, 23.911], [7.761, 9.423, 18.374], [7.519, 7.008, 16.158], [0.324, 7.674, 16.102], [6.998, 4.386, 23.974], [4.155, 9.654, 21.956], [8.938, 8.523, 16.897], [3.914, 0.823, 15.779], [4.19, 4.392, 23.922], [5.568, 7.888, 22.445], [8.15, 6.137, 23.544], [10.203, 8.027, 20.419], [1.753, 7.893, 23.964], [9.406, 2.641, 21.963], [5.562, 0.89, 22.444], [9.472, 2.672, 19.809], [3.867, 7.059, 17.996], [8.494, 4.427, 19.267], [10.812, 0.893, 22.447], [5.488, 0.724, 20.282], [6.478, 0.742, 18.375], [1.902, 7.606, 17.642], [7.003, 7.888, 23.97], [4.653, 6.012, 19.7], [5.424, 7.052, 16.723], [8.15, 9.642, 23.541], [9.834, 6.136, 19.893], [8.148, 1.234, 19.427], [10.364, 9.408, 18.126], [2.9, 6.14, 23.541], [6.677, 9.64, 22.155], [2.898, 2.642, 23.549], [9.437, 4.392, 23.918], [9.24, 9.927, 15.552], [1.746, 0.89, 23.973], [2.375, 8.955, 19.099], [3.114, 4.665, 19.44], [10.486, 2.583, 18.07], [6.168, 5.868, 18.243], [9.437, 0.89, 23.919], [2.159, 5.601, 16.693], [5.441, 4.303, 20.39], [9.309, 9.793, 19.785], [6.994, 0.89, 23.97], [4.746, 10.004, 17.926], [4.188, 0.893, 23.918], [1.749, 4.394, 23.976], [10.815, 7.893, 22.442], [8.095, 5.265, 17.495], [1.364, 4.377, 18.114], [10.814, 4.39, 22.45], [10.096, 4.792, 16.781], [9.404, 6.143, 21.958], [9.442, 7.894, 23.911], [4.157, 6.138, 21.958], [2.899, 9.645, 23.539], [4.155, 2.645, 21.963], [5.562, 4.387, 22.449], [5.006, 5.702, 15.453], [6.679, 6.136, 22.159], [4.057, 2.811, 19.711], [5.13, 7.938, 20.316], [9.813, 8.589, 12.916], [6.929, 1.215, 16.56], [10.56, 0.853, 20.255], [5.145, 8.775, 15.691], [5.346, 2.484, 18.251], [3.355, 6.281, 11.184], [4.527, 3.03, 16.03], [2.721, 2.906, 17.757], [8.927, 6.921, 18.33], [8.916, 1.97, 15.73], [2.372, 3.341, 14.382], [3.006, 1.053, 19.804], [1.624, 0.711, 17.919], [5.773, 5.84, 10.382], [6.946, 5.437, 14.294], [9.55, 3.889, 11.816], [8.401, 1.876, 12.38], [0.912, 5.497, 14.837], [1.041, 6.313, 18.901], [7.526, 4.072, 15.988], [0.801, 9.36, 14.483]]}, "run_times": ["melt and quench of 2 cells with the learned potential PET-MAD, 64 runs (164 atoms): 1,995 to 6,386 s each on 4 vCPUs (AMD EPYC, Intel Xeon).", "r²SCAN relaxation, 128 runs (164 atoms): 280 to 3,078 s each on 16 vCPUs (AMD EPYC, Intel Xeon).", "HSE06 single point, 4 runs (164 atoms): 790 to 1,304 s each on 16 vCPUs (AMD EPYC, Intel Xeon)."]}